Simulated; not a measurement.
{"formula": "AuSn", "space_group": "P6_3/mmc", "property": "relaxed structure and ground state", "method": {"name": "rVV10", "program": "VASP 6.6.1", "in_general": "The crystal is relaxed with density functional theory in VASP, a plane-wave PAW code, using rVV10, a nonlocal van der Waals functional, with spin. DFT starts from a learned potential's guess (PET-MAD or PET-OMat) where that lies near the starting structure, and from the starting structure too where the guess goes far. A few collinear magnetic orders are tried wherever a moment survives, and the relaxation keeps the starting symmetry unless such an order lowers it. All this is at 0 K, for perfectly ordered crystals, without zero-point energy, spin–orbit coupling or a Hubbard U. VASP gives the energies, forces and stresses, and our own optimiser moves the atoms and the cell, with the stress corrected for the finite cutoff."}, "structure": {"cell": {"a": 4.447, "c": 5.771}, "sites": [["Au", "2a", 0, 0, 0], ["Sn", "2c", "1/3", "2/3", 0.25]], "relaxed_in": "rVV10", "starting_structure": "a measured one from the Crystallography Open Database", "before_relaxation": {"space_group": "P6_3/mmc", "cell": {"a": 4.323, "c": 5.523}, "sites": [["Au", "2a", 0, 0, 0], ["Sn", "2c", "1/3", "2/3", 0.25]]}}, "values": {"volume_Å3_per_atom": 24.71, "density_g_per_cm3": 10.61, "formation_energy_eV_per_atom": -0.175, "band_gap_eV": 0.0, "magnetic_order": "none"}, "measured": ["Measured at an unlisted temperature: a = 4.323 Å and c = 5.523 Å (Zeitschrift für Physikalische Chemie, Abteilung B: Chemie der Elementarprozesse, Aufbau der Materie 14, 91, 1931; COD 1510301). Cells that old were often given in kX units, and so may be 0.2% too short. The relaxed volume is 10.6% larger."], "notes_on_the_results": {"notes": ["Relaxed AuSn: space group P6_3/mmc, 4 atoms in the primitive cell, 24.71 Å³ per atom, 10.61 g/cm³", "Neighbours: Au has 2 Au at 2.89 Å and 6 Sn at 2.94 Å. Sn has 6 Au at 2.94 Å. The shortest Sn–Sn distance is 3.86 Å.", "Formation energy: −0.175 eV per atom, from fcc Au (space group Fm-3m) and grey Sn (space group Fd-3m).", "Magnetism: no moments. No lower state came from starting with parallel spins.", "Band gap (rVV10): none, so it is a metal. The density of states at the Fermi level, averaged over about 0.1 eV, is 0.37 per eV per atom."]}, "run_times": {"this_calculation": ["VASP, rVV10 single point, 3 runs (4 atoms, light settings): from 27 s (294 k-points) to 45 s (294 k-points, spin-polarised) on 16 vCPUs, summing to 1.7 min.", "The learned potential PET-OMat, finite-difference Hessian to precondition DFT's relaxation, 2 runs (4 atoms): 9 s each on 4 vCPUs (Intel Xeon).", "VASP, rVV10 relaxation, 2 runs (4 atoms, 3 steps): 71 s (294 k-points) and 2.6 min (1,440 k-points) on 16 vCPUs (Intel Xeon).", "VASP, rVV10 single point with band energies (4 atoms, 567 k-points, bands at 109 k-points): 80 s on 16 vCPUs (AMD EPYC).", "Together these used 1.8 vCPU-hours."]}}